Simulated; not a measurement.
{"formula": "Fr2NaCoH6", "space_group": "P-3m1", "property": "electric field gradients and quadrupole couplings", "method": {"name": "r²SCAN", "program": "dft", "known_error": "In our tests on 74 crystals, 83 quadrupole couplings of various elements lay typically 10% from the measured ones, and within 25% four times in five, though small ones can be far off."}, "notes": ["The gradients are for atoms at rest. Vzz is the tensor's principal value of largest size. A coupling is the size of eQVzz/h, for the isotope's tabulated quadrupole moment Q (Stone, IAEA, INDC(NDS)-0833, 2021).", "We haven't compared a gradient at Fr with measurement, so the known error doesn't cover it.", "Our tests had no ²H.", "The values leave out spin–orbit coupling.", "The remaining notes are on the crystal's structure and ground state.", "Nearly all the compounds of Fr from which the hull is built are copies of like elements' compounds, so a missing competing phase is likelier than usual.", "The gap in r²SCAN is typically 20 to 30% too narrow, by our tests."], "values": {"sites": {"Fr": {"Vzz_1e21_V_per_m2": 23.9, "asymmetry": 0.0}, "Na": {"Vzz_1e21_V_per_m2": -3.74, "asymmetry": 0.0, "Vzz_axis": "along c", "isotope": "23Na", "quadrupole_coupling_size_MHz": 9.4, "highest_NQR_line_MHz": 4.7}, "Co": {"Vzz_1e21_V_per_m2": 0.55, "asymmetry": 0.0, "isotope": "59Co", "quadrupole_coupling_size_MHz": 5.58, "highest_NQR_line_MHz": 1.2}, "H": {"Vzz_1e21_V_per_m2": 0.94, "asymmetry": 0.15, "isotope": "2H", "quadrupole_coupling_size_MHz": 0.065, "highest_NQR_line_MHz": 0.051}}}, "structure": {"cell": {"a": 6.308, "c": 5.397}, "sites": [["Fr", "2d", "1/3", "2/3", 0.2793], ["Na", "1a", 0, 0, 0], ["Co", "1b", 0, 0, 0.5], ["H", "6i", 0.1189, 0.8811, 0.6624]], "relaxed_in": "r²SCAN", "starting_structure": "a guess, made by putting other elements into another crystal's structure, with its cell estimated from like compounds, by learned potentials and a fit to DFT's volumes"}, "ground_state": {"method": "r²SCAN", "program": "dft", "energy_above_hull_meV_per_atom": 0, "magnetic_order": "none"}, "run_times": {"this_property": ["r²SCAN single point with electric field gradients (10 atoms, 243 k-points): 10 s on 4 vCPUs (AMD EPYC)."]}}